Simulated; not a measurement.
{"formula": "SbCl4F", "space_group": "I-4", "property": "Mössbauer parameters", "of": {"nucleus": "121Sb"}, "method": {"name": "r²SCAN+rVV10", "program": "dft", "known_error": "In our tests its isomer shifts missed 16 measured ones by 0.5 mm/s on average, and its quadrupole couplings missed 83 measured ones of various elements, three of them Sb's, by 10% in the median."}, "notes": ["The parameters are for atoms at rest. Velocities are for the γ ray of 37.13 keV. The coupling is eQVzz, for the ground level's tabulated quadrupole moment Q of −543 mb (Stone, IAEA, INDC(NDS)-0833, 2021).", "The isomer shift is against InSb, from the density at the nucleus by a straight line that is fitted to the measured shifts of 16 sites. In our tests that line put InSb itself at +0.47 mm/s, and not at zero. How well it ranks similar crystals hasn't been tested.", "Spin–orbit coupling is left out, which can move the gradients at and beside Sb. In our tests it moved some heavy elements' by next to nothing, and Bi's in Bi₂Se₃ by over half.", "Where the asymmetry is near 1, the signs and Vzz's axis say little."], "caution": "The crystal's structure or ground state is in some doubt; see the notes after the results.", "structure": {"cell": {"a": 12.776, "c": 7.778}, "sites": [["Sb", "8g", 0.0485, 0.2245, 0.0314], ["Cl", "8g", 0.0419, 0.1696, 0.3155], ["Cl", "8g", 0.0373, 0.2303, 0.7349], ["Cl", "8g", 0.0581, 0.6313, 0.0713], ["Cl", "8g", 0.2002, 0.7122, 0.4529], ["F", "8g", 0.0798, 0.8775, 0.01]], "relaxed_in": "r²SCAN+rVV10", "starting_structure": "a calculated one from the Materials Project"}, "values": {"sites": {"Sb": {"isomer_shift_mm_per_s": 4.96, "quadrupole_coupling_mm_per_s": 6.45, "Vzz_1e21_V_per_m2": -14.7, "asymmetry": 0.88, "Vzz_axis": "towards a neighbouring Cl"}}}, "ground_state": {"method": "r²SCAN+rVV10", "program": "dft", "energy_above_hull_meV_per_atom": 0, "magnetic_order": "none"}, "notes_on_the_results": {"notes": ["By Löwdin's projections, Sb's valence shell holds 1.20 s and 1.98 p electrons, of which the p orbital along the axis of Vzz holds 0.71 electrons, and the two across it 0.63 each on average. These counts move charge from anions to cations, so they compare only between sites with like neighbours, and to about 0.03 electron. In our tests an imbalance of under 0.2 electron followed the gradient poorly. In a few test crystals an s electron was worth about −19 mm/s of shift, and a p electron +1.", "The remaining notes are on the crystal's structure and ground state.", "In our tests on crystals of molecules, so narrow a gap in r²SCAN+rVV10 was typically 25 to 40% narrower than HSE06's, which may itself be too narrow."]}, "run_times": {"this_property": ["r²SCAN+rVV10 single point with electric field gradients (24 atoms, 81 k-points): 24 s on 16 vCPUs (AMD EPYC).", "r²SCAN+rVV10 single point (24 atoms, 81 k-points): 26 s on 16 vCPUs (AMD EPYC).", "Together these used 13 vCPU-minutes."]}}